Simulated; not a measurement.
{"formula": "VMo3Ga2C2", "space_group": "P3m1", "property": "optical response and colour of a metal", "method": {"name": "r²SCAN", "program": "dft", "known_error": "In our tests on 21 metals, its reflectance near 633 nm missed the measured one by 4 percentage points in the median, but by 19 to 28 in copper, TiN and AuAl₂, and in an earlier test by 38 in VN."}, "notes": ["The spectrum is that of independent particles, without local fields or spin–orbit coupling. The free electrons' damping isn't calculated, but taken as 0.1 eV. The transitions between bands are smeared by 0.1 eV, and their lifetimes, which would smooth peaks and dips, are left out.", "A reflectance is a flat surface's at normal incidence, and the colour is that of its mirror reflection in daylight. They and ε are means over polarisations. The film is free-standing and has that mean ε, and the sunlight is AM1.5G. The sphere is far smaller than the wavelength, and a value for a range is a mean over photon energy. The dip is the lowest clear local minimum from 390 to 750 nm, and its place is only rough.", "These are the figures of the magnetic order that is given, and can change much with that order. The plasma energy and colour can be far off if the moments are false.", "The lowest plasmon is taken as the first energy at which ε₁ rises through zero with an ε₂ under 2, or under 5 if that zero is sharp. The strongest peak of energy loss can lie far higher. Over 8 eV ε₁ often grazes zero, so the plasmon can be many eV wide, and another zero could have counted. Its energy hasn't been tested against measurement."], "caution": "The crystal's structure or ground state is in some doubt; see the notes after the results.", "structure": {"cell": {"a": 3.02, "c": 13.03}, "sites": [["V", "1a", 0, 0, 0], ["Mo", "1a", 0, 0, 0.3196], ["Mo", "1b", "1/3", "2/3", 0.5025], ["Mo", "1b", "1/3", "2/3", 0.8284], ["Ga", "1a", 0, 0, 0.665], ["Ga", "1b", "1/3", "2/3", 0.1574], ["C", "1c", "2/3", "1/3", 0.411], ["C", "1c", "2/3", "1/3", 0.9207]], "relaxed_in": "r²SCAN", "starting_structure": "a calculated one from the Open Quantum Materials Database"}, "values": {"unscreened_plasma_energy_of_free_electrons_eV": 4.5, "least_unscreened_plasma_energy_over_polarisations_eV": 2.17, "polarisation_of_plasmon_and_onset": "across c", "lowest_plasmon_eV": 22.35, "interband_onset_eV": null, "reflectance_percent": {"450 nm": 46, "550 nm": 46, "633 nm": 46, "650 nm": 48}, "permittivity_at_633_nm": {"ε1": 3.9, "ε2": 14}, "dip_in_reflectance": {"wavelength_nm": 600, "reflectance_percent": 44}, "interband_ε2": {"0.5 eV": 44, "0.75 eV": 35, "1 eV": 32, "1.25 eV": 31, "1.5 eV": 25, "2 eV": 13, "3 eV": 19, "5 eV": 9.9}, "colour_CIELAB": {"L*": 73, "a*": -1, "b*": -1, "C*": 1}, "sunlight_absorbed_by_an_opaque_piece_percent": 44, "daylight_through_a_10_nm_film_percent": 27, "width_of_hyperbolic_range_eV": 0.0, "absorption_of_a_small_sphere_in_water_um2_per_um3": {"400 to 700 nm": 12, "700 to 1350 nm": 4.9}, "mean_interband_ε2_from_800_to_2500_nm": 33}, "ground_state": {"method": "r²SCAN", "program": "dft", "energy_above_hull_meV_per_atom": 42, "magnetic_order": "ferromagnetic", "kind_of_order_is_decided_in_this_method": false}, "notes_on_the_results": {"notes": ["The free electrons' plasma energy is 4.50 eV (5.3 across c and 2.2 along c). The plasmon is given for light polarised across c, where the crystal conducts best. That polarisation's ε₁ first rises through zero at 1.97 eV, but with an ε₂ of 12 that is too damped to count as a plasmon. The lowest zero that is sharp, or has little loss, is the plasmon at 22.35 eV.", "Up to 8 eV, the mean ε₂ of the transitions between bands has local peaks of 19 at 3.0 eV and 16 at 5.9 eV. For light polarised across c, the ε₂ of the transitions between bands is already over 1 at 0.3 eV, the lowest energy that is looked at, so no onset is given. A clear window, in which it stays under 1 just above the plasmon, is looked for only where the plasmon lies under 5 eV.", "At 633 nm, by axis, ε is −0.35 + 12i across c and 12 + 17i along c.", "Between 0.5 and 5 eV, a small sphere of it in water absorbs with its most prominent peak at 4.96 eV, where its cross-section for each volume is 43 μm² per μm³ and ε is 0.11 + 9.9i for the polarisation that absorbs most. The sphere's plasmon needs ε₁ near −3.5 and a small ε₂.", "From 0.41 eV to 1.97 eV, ε₁ is negative for one polarisation and positive for another, and that is the widest of several such stretches. But to count as hyperbolic it has to be larger in size than ε₂ in both, and no such range is 0.05 eV wide. Within that stretch it comes nearest at 1.67 eV, where ε is −10 + 18i across c and 12 + 21i along c.", "The remaining notes are on the crystal's structure and ground state.", "The magnetic order is undecided, since the lowest states are too close to rank with confidence. DFT often gives a metal weak moments that the real one lacks, so this one's may not be real."]}, "run_times": {"this_property": ["r²SCAN single point with independent-particle optics (8 atoms, 1,024 k-points, 102 bands, k·p interpolation between the k-points, spin-polarised): 56 s on 16 vCPUs (AMD EPYC)."]}}